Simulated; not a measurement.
{"series": "an adatom's exchange into the top layer, as the crystal changes (dopant: In; face: (001)-2×1; cover: none; strain: that of growth on Si)", "what_changes": "the crystal", "about": "These values are gathered from the members' own records, and the series may have further members that aren't given here. A pair of members is compared in the methods that have both. The methods disagree on it if two put it in opposite orders, each by more than any stated margin, and it's otherwise too close to tell if one is within that margin. Signs are counted likewise. A percentage is null where the mean size is within the margin. Agreement between methods doesn't show that they're right.", "quantities": [{"quantity": "the barrier from the lowest earlier minimum on the surface to the saddle, in eV", "methods_and_checks": ["Plane-wave PAW DFT on slabs in the DFT code, with no zero-point terms. A learned potential proposed the structures, r²SCAN+rVV10 converged them, and any other method is a single point on those. This sort of step hasn't been checked against measurements. Where 17 of our saddles' energies from the gas were set against experiments, mostly for small molecules on silicon and metals, r²SCAN+rVV10 was off by 0.38 eV on average (70% of their mean size), and too low in 16. On the same structures the error was 0.30 eV (55%) in rev-vdW-DF2, 0.28 eV (51%) in RPBE. RPBE has no dispersion term, so can put a state that dispersion binds, as it does a large adsorbed molecule, far too high. The methods' agreement is therefore also counted without it."], "members": [{"member": "Si", "note": "No path was found."}, {"member": "Si₀.₅Ge₀.₅", "note": "Its own record lists a doubt. ", "r²SCAN+rVV10": 1.85, "HSE06-D3(BJ)": 1.91, "rev-vdW-DF2": 1.77, "RPBE": 1.77}, {"member": "Si₀.₇₅Ge₀.₂₅", "note": "Its own record lists a doubt. In one of its states a bare dimer is flat, and the methods disagree on what that costs. ", "r²SCAN+rVV10": 1.66, "HSE06-D3(BJ)": 1.82, "rev-vdW-DF2": 1.79, "RPBE": 1.84}], "agreement": {"margin": 0.03, "all methods but RPBE": {"on_each_member's_sign": {"agree": 2, "disagree": 0}, "on_each_pair's_order": {"agree": 0, "disagree": 0, "too_close_to_tell": 1}}, "all methods": {"on_each_member's_sign": {"agree": 2, "disagree": 0}, "on_each_pair's_order": {"agree": 0, "disagree": 1}}, "HSE06-D3(BJ) against r²SCAN+rVV10": {"on_each_member's_sign": {"agree": 2, "disagree": 0}, "on_each_pair's_order": {"agree": 1, "disagree": 0}, "mean_difference": 0.11, "mean_absolute_difference_as_percent_of_the_mean_size": 6.3, "mean_absolute_difference_in_changes_between_members_as_percent_of_their_mean_size": 52.6}, "rev-vdW-DF2 against r²SCAN+rVV10": {"on_each_member's_sign": {"agree": 2, "disagree": 0}, "on_each_pair's_order": {"agree": 0, "disagree": 0, "too_close_to_tell": 1}, "mean_difference": 0.025, "mean_absolute_difference_as_percent_of_the_mean_size": 6.0, "mean_absolute_difference_in_changes_between_members_as_percent_of_their_mean_size": 110.5}, "RPBE against r²SCAN+rVV10": {"on_each_member's_sign": {"agree": 2, "disagree": 0}, "on_each_pair's_order": {"agree": 0, "disagree": 1}, "mean_difference": 0.05, "mean_absolute_difference_as_percent_of_the_mean_size": 7.4, "mean_absolute_difference_in_changes_between_members_as_percent_of_their_mean_size": 136.8}}}, {"quantity": "the largest rise on the whole way from the reactants to the products, any desorption included, in eV", "methods_and_checks": ["Plane-wave PAW DFT on slabs in the DFT code, with no zero-point terms. A learned potential proposed the structures, r²SCAN+rVV10 converged them, and any other method is a single point on those. This sort of step hasn't been checked against measurements. Where 17 of our saddles' energies from the gas were set against experiments, mostly for small molecules on silicon and metals, r²SCAN+rVV10 was off by 0.38 eV on average (70% of their mean size), and too low in 16. On the same structures the error was 0.30 eV (55%) in rev-vdW-DF2, 0.28 eV (51%) in RPBE. RPBE has no dispersion term, so can put a state that dispersion binds, as it does a large adsorbed molecule, far too high. The methods' agreement is therefore also counted without it."], "members": [{"member": "Si", "note": "No path was found."}, {"member": "Si₀.₅Ge₀.₅", "note": "Its own record lists a doubt. ", "r²SCAN+rVV10": 1.85, "HSE06-D3(BJ)": 1.91, "rev-vdW-DF2": 1.77, "RPBE": 1.77}, {"member": "Si₀.₇₅Ge₀.₂₅", "note": "Its own record lists a doubt. In one of its states a bare dimer is flat, and the methods disagree on what that costs. ", "r²SCAN+rVV10": 1.66, "HSE06-D3(BJ)": 1.82, "rev-vdW-DF2": 1.79, "RPBE": 1.84}], "agreement": {"margin": 0.03, "all methods but RPBE": {"on_each_member's_sign": {"agree": 2, "disagree": 0}, "on_each_pair's_order": {"agree": 0, "disagree": 0, "too_close_to_tell": 1}}, "all methods": {"on_each_member's_sign": {"agree": 2, "disagree": 0}, "on_each_pair's_order": {"agree": 0, "disagree": 1}}, "HSE06-D3(BJ) against r²SCAN+rVV10": {"on_each_member's_sign": {"agree": 2, "disagree": 0}, "on_each_pair's_order": {"agree": 1, "disagree": 0}, "mean_difference": 0.11, "mean_absolute_difference_as_percent_of_the_mean_size": 6.3, "mean_absolute_difference_in_changes_between_members_as_percent_of_their_mean_size": 52.6}, "rev-vdW-DF2 against r²SCAN+rVV10": {"on_each_member's_sign": {"agree": 2, "disagree": 0}, "on_each_pair's_order": {"agree": 0, "disagree": 0, "too_close_to_tell": 1}, "mean_difference": 0.025, "mean_absolute_difference_as_percent_of_the_mean_size": 6.0, "mean_absolute_difference_in_changes_between_members_as_percent_of_their_mean_size": 110.5}, "RPBE against r²SCAN+rVV10": {"on_each_member's_sign": {"agree": 2, "disagree": 0}, "on_each_pair's_order": {"agree": 0, "disagree": 1}, "mean_difference": 0.05, "mean_absolute_difference_as_percent_of_the_mean_size": 7.4, "mean_absolute_difference_in_changes_between_members_as_percent_of_their_mean_size": 136.8}}}, {"quantity": "the reaction energy, in eV", "methods_and_checks": ["Plane-wave PAW DFT on slabs in the DFT code, with no zero-point terms. A learned potential proposed the structures, r²SCAN+rVV10 converged them, and any other method is a single point on those. This sort of step hasn't been checked against measurements. Where 17 of our saddles' energies from the gas were set against experiments, mostly for small molecules on silicon and metals, r²SCAN+rVV10 was off by 0.38 eV on average (70% of their mean size), and too low in 16. On the same structures the error was 0.30 eV (55%) in rev-vdW-DF2, 0.28 eV (51%) in RPBE. RPBE has no dispersion term, so can put a state that dispersion binds, as it does a large adsorbed molecule, far too high. The methods' agreement is therefore also counted without it."], "members": [{"member": "Si", "note": "Its own record lists a doubt. ", "r²SCAN+rVV10": 0.5, "HSE06-D3(BJ)": 0.59, "rev-vdW-DF2": 0.85, "RPBE": 0.96}, {"member": "Si₀.₅Ge₀.₅", "note": "Its own record lists a doubt. ", "r²SCAN+rVV10": 0.81, "HSE06-D3(BJ)": 0.97, "rev-vdW-DF2": 0.88, "RPBE": 0.91}, {"member": "Si₀.₇₅Ge₀.₂₅", "note": "Its own record lists a doubt. In one of its states a bare dimer is flat, and the methods disagree on what that costs. ", "r²SCAN+rVV10": 0.84, "HSE06-D3(BJ)": 0.98, "rev-vdW-DF2": 0.92, "RPBE": 1.0}], "agreement": {"margin": 0.03, "all methods but RPBE": {"on_each_member's_sign": {"agree": 3, "disagree": 0}, "on_each_pair's_order": {"agree": 1, "disagree": 0, "too_close_to_tell": 2}}, "all methods": {"on_each_member's_sign": {"agree": 3, "disagree": 0}, "on_each_pair's_order": {"agree": 1, "disagree": 1, "too_close_to_tell": 1}}, "HSE06-D3(BJ) against r²SCAN+rVV10": {"on_each_member's_sign": {"agree": 3, "disagree": 0}, "on_each_pair's_order": {"agree": 2, "disagree": 0, "too_close_to_tell": 1}, "mean_difference": 0.13, "mean_absolute_difference_as_percent_of_the_mean_size": 18.1, "mean_absolute_difference_in_changes_between_members_as_percent_of_their_mean_size": 20.6}, "rev-vdW-DF2 against r²SCAN+rVV10": {"on_each_member's_sign": {"agree": 3, "disagree": 0}, "on_each_pair's_order": {"agree": 1, "disagree": 0, "too_close_to_tell": 2}, "mean_difference": 0.167, "mean_absolute_difference_as_percent_of_the_mean_size": 23.3, "mean_absolute_difference_in_changes_between_members_as_percent_of_their_mean_size": 82.4}, "RPBE against r²SCAN+rVV10": {"on_each_member's_sign": {"agree": 3, "disagree": 0}, "on_each_pair's_order": {"agree": 1, "disagree": 1, "too_close_to_tell": 1}, "mean_difference": 0.24, "mean_absolute_difference_as_percent_of_the_mean_size": 33.5, "mean_absolute_difference_in_changes_between_members_as_percent_of_their_mean_size": 105.9}}}]}